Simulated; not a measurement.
{"formula": "BaCuSi4O10", "space_group": "P4/ncc", "property": "electric field gradients and quadrupole couplings", "method": {"name": "r²SCAN+U (U = 3 eV on Cu)", "program": "dft", "known_error": "In our tests on 74 crystals, none a known magnet or with a U, 83 quadrupole couplings lay typically 10% from the measured ones, but small ones can be far off, and in four salts with nearly degenerate d orbitals Fe's Mössbauer splittings were mostly 1.6 to 3 times too large."}, "notes": ["The gradients are for atoms at rest. Vzz is the tensor's principal value of largest size. A coupling is the size of eQVzz/h, for the isotope's tabulated quadrupole moment Q (Stone, IAEA, INDC(NDS)-0833, 2021). A site's number counts its element's sites in the structure's order.", "The gradients are those of the magnetic state, whose order, uneven filling of the orbitals or slight distortion can give a site a gradient or an asymmetry that the structure's symmetry forbids. Where it makes a site's atoms differ, the largest is given. An NQR line leaves out the hyperfine field of that order, which would split it.", "The remaining notes are on the crystal's structure and ground state.", "In our tests on ten oxides and oxychlorides of divalent Cu, the gap in r²SCAN with a U missed measured ones by 0.4 eV on average, and was from 1.0 too narrow to 0.4 too wide.", "r²SCAN+U can choose the wrong magnetic order, or give one to a crystal that really has none."], "caution": "The crystal's structure or ground state is in some doubt; see the notes after the results.", "structure": {"origin_choice": 2, "cell": {"a": 7.459, "c": 16.273}, "sites": [["Ba", "4b", 0.75, 0.25, 0], ["Cu", "4c", 0.25, 0.25, 0.0952], ["Si", "16g", 0.0161, 0.0631, 0.3456], ["O", "8f", 0.527, 0.473, 0.25], ["O", "16g", 0.0008, 0.2218, 0.8637], ["O", "16g", 0.028, 0.1175, 0.091]], "relaxed_in": "r²SCAN+U (U = 3 eV on Cu)", "starting_structure": "a measured one from the Crystallography Open Database"}, "values": {"sites": {"Ba": {"Vzz_1e21_V_per_m2": -3.26, "asymmetry": 0.0, "isotope": "137Ba", "quadrupole_coupling_size_MHz": 18.6, "highest_NQR_line_MHz": 9.31}, "Cu": {"Vzz_1e21_V_per_m2": -7.99, "asymmetry": 0.0, "Vzz_axis": "along c", "isotope": "63Cu", "quadrupole_coupling_size_MHz": 42.5, "highest_NQR_line_MHz": 21.3}, "Si": {"Vzz_1e21_V_per_m2": -3.08, "asymmetry": 0.23}, "O1": {"Vzz_1e21_V_per_m2": 9.7, "asymmetry": 0.08, "isotope": "17O", "quadrupole_coupling_size_MHz": 6.01, "highest_NQR_line_MHz": 1.8}, "O2": {"Vzz_1e21_V_per_m2": 8.66, "asymmetry": 0.24, "isotope": "17O", "quadrupole_coupling_size_MHz": 5.36, "highest_NQR_line_MHz": 1.59}, "O3": {"Vzz_1e21_V_per_m2": 6.05, "asymmetry": 0.73, "isotope": "17O", "quadrupole_coupling_size_MHz": 3.75, "highest_NQR_line_MHz": 1.04}}}, "ground_state": {"method": "r²SCAN+U", "program": "dft", "energy_above_hull_meV_per_atom": 3, "magnetic_order": "ferromagnetic", "kind_of_order_is_decided_in_this_method": false}, "notes_on_the_results": {"notes": ["By Löwdin's projections, Cu's d orbitals hold 9.23 electrons, and dxy + dx²−y² − (dxz + dyz)/2 − dz² is −0.66, with z along the axis of Vzz. These counts move charge from anions to cations, so they compare only between sites with like neighbours, and to about 0.03 electron. A positive imbalance makes Vzz more positive, but uneven p orbitals, which aren't counted, often outweigh it.", "The remaining notes are on the crystal's structure and ground state.", "The magnetic order is undecided, since the lowest states are too close to rank with confidence.", "The electrons with a U may settle in several states, and this is the lowest that a search found in this cell."]}, "run_times": {"this_property": ["r²SCAN+U single point with electric field gradients (64 atoms, 75 k-points, spin-polarised): 76 s on 16 vCPUs (AMD EPYC).", "r²SCAN+U single point (64 atoms, 75 k-points, spin-polarised): 1.8 min on 16 vCPUs (AMD EPYC).", "Together these used 49 vCPU-minutes."]}}